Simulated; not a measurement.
{"formula": "Mg2Al3Sn", "space_group": "R-3m", "property": "relaxed structure and formation energy", "method": {"name": "r²SCAN", "program": "dft", "known_error": "On alloys and other crystals with few anions or none in our tests, it missed measured formation enthalpies by 0.05 eV per atom and volumes by 1.5% on average. Its competing phases and elements may have used any of our builds. Put on one zero, their energies agreed within 0.13 meV per atom in nine of ten, but about one magnetic run in fifty ended in another state."}, "notes": ["A learned potential took the relaxation's first steps, and DFT finished it. No distortion of lower symmetry was looked for, except any that an order of spins or orbitals brings, so the crystal may be unstable against one.", "The values with spin–orbit coupling rest on a further run, with no atom moved. All the others leave it out.", "The hull is built from a list of measured and predicted phases of these elements, in the same method. Most of those were relaxed by a learned potential and then loosely by DFT, which in a few left the potential's cell as it was.", "The states at the Fermi level are averaged over about 0.1 eV.", "The formation energy is relative to hcp Mg, fcc Al and grey Sn.", "Our list of phases has no other structure of this formula, so none was compared.", "r²SCAN puts grey tin, the reference for Sn, about 0.1 eV per atom too far below white tin, the metal (against the real difference in Mehl et al., arXiv:2010.07168). So a metal's formation energy can be about 0.1 eV too high for each Sn atom, as our fit to measured intermetallics also finds, with a wide scatter. That changes its energy above the hull only where elemental Sn is a competing phase."], "structure": {"cell": {"a": 5.319, "c": 15.052}, "sites": [["Mg", "6c", 0, 0, 0.3919], ["Al", "9d", 0.5, 0, 0.5], ["Sn", "3a", 0, 0, 0]], "relaxed_in": "r²SCAN", "before_relaxation": {"source": "a guess, made by putting other elements into a known structure and scaling its cell", "space_group": "R-3m", "cell": {"a": 5.342, "c": 14.926}, "sites": [["Mg", "6c", 0, 0, 0.3835], ["Al", "9d", 0.5, 0, 0.5], ["Sn", "3a", 0, 0, 0]]}}, "values": {"formation_energy_eV_per_atom": 0.074, "energy_above_hull_meV_per_atom": 204, "cohesive_energy_eV_per_atom": 2.84, "band_gap_eV": 0.0, "states_at_fermi_level_per_eV_per_atom": 0.42, "unenhanced_sommerfeld_coefficient_mJ_per_K2_per_mol_of_atoms": 1.0, "density_g_per_cm3": 3.35, "volume_Å3_per_atom": 20.49, "magnetic_order": "none", "formation_energy_with_spin_orbit_eV_per_atom": 0.074, "band_gap_with_spin_orbit_eV": 0.0, "states_at_fermi_level_with_spin_orbit_per_eV_per_atom": 0.42, "dimensions_of_bonding": 3, "is_polar": false, "nearest_neighbours_Å": {"Al–Al": 2.66, "Al–Sn": 2.94, "Mg–Al": 3.12}, "neighbours": {"Mg": "6 Al at 3.12 Å, 3 Sn at 3.19 Å and 4 Mg (1 at 3.26 and 3 at 3.54 Å)", "Al": "4 Al at 2.66 Å, 2 Sn at 2.94 Å and 4 Mg at 3.12 Å", "Sn": "6 Al at 2.94 Å and 6 Mg at 3.19 Å [icosahedron]"}, "lowest_mixture_of_other_formulas": [{"formula": "Mg2Sn", "space_group": "Fm-3m", "share_of_atoms": 0.5, "formation_energy_eV_per_atom": -0.26, "structure_is_from": "the Materials Project"}, {"formula": "Al", "share_of_atoms": 0.5}], "energy_above_that_mixture_meV_per_atom": 204}, "notes_on_the_results": {"notes": ["No lower state came from starting with parallel or opposed spins."]}, "run_times": {"relaxation_and_ground_state": ["The learned potential PET-MAD, first guess at the structure, which DFT may not use (6 atoms): 16 s on 4 vCPUs (AMD EPYC).", "r²SCAN single point, 9 runs: from 5 s (6 atoms, 320 k-points, light settings) to 13 s (12 atoms, 200 k-points, spin-polarised, light settings) on 4 vCPUs (AMD EPYC), summing to 80 s.", "r²SCAN single point, 2 runs (12 atoms, spin-polarised, light settings): 4 s (160 k-points) and 10 s (200 k-points) on 16 vCPUs (AMD EPYC).", "r²SCAN relaxation (6 atoms, 7×7×7 k-mesh, 5 steps): 12 s on 4 vCPUs (AMD EPYC).", "r²SCAN relaxation (6 atoms, 800 k-points, 4 steps): 9 s on 16 vCPUs (AMD EPYC).", "r²SCAN single point with band energies (6 atoms, 432 k-points, bands at 209 k-points): 12 s on 4 vCPUs (AMD EPYC).", "r²SCAN single point with density of states (6 atoms, 196 k-points, 1,568-point k-mesh for the density of states): 10 s on 4 vCPUs (AMD EPYC).", "r²SCAN+SOC single point with density of states (6 atoms, 196 k-points, 1,568-point k-mesh for the density of states): 11 s on 16 vCPUs (AMD EPYC).", "Together these used 18 vCPU-minutes."]}}